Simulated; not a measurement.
{"fragment": "cyclo[CCHCHCHCHCH]", "formula": "C6H5", "covered_by": "Si*, 14 in the cell, or 14.4 a nm²", "face": "CsCl-type RuSi(110)", "about": "Part of a network of reactions for the thermal atomic layer deposition of RuSi on itself. The slab was cut from the crystal at rev-vdW-DF2's lattice (a = 2.931 Å), and is 6.3 Å thick, with its lowest 50% of atoms held and Ru and Si outermost. In rev-vdW-DF2 it had the lowest surface energy of 8 endings of 5 low-index faces that aren't polar, each in its smallest cell, at chemical potentials midway between those of the film's equilibria with its two neighbouring solids. In rev-vdW-DF2's tests of this slab with Cl, CO and an adatom, a finer k-mesh than the energies' moved an energy of adsorption by up to 0.03 eV (1.5%), a wider cell (where the site was the same) by 0.02 eV (1.1%), and more held layers by 0.04 eV (2.2%), where the percentages are of those energies' mean size. The film is taken to be this form of the crystal, though it may grow in another, or be amorphous.", "method": "Plane-wave PAW DFT in our DFT code. rev-vdW-DF2 made the structures and vibrations, from starts that learned potentials proposed, and r²SCAN+rVV10, optB88-vdW and RPBE are single points on those structures. optB88-vdW is close kin to rev-vdW-DF2, so their agreement shows little. RPBE has no dispersion, so it binds large fragments too weakly, to the slab and to each other. A star marks what is adsorbed. Energies are electronic, with no zero-point energy unless they say so. PET-MAD ran with D3 dispersion. The slab is Ru32Si32, with its lowest 32 atoms held, in a cell of 0.97 nm² by 27.5 Å, with a dipole correction. Its k-mesh is 2×2 shifted for structures and 3×3 for energies, which are extrapolated from a Gaussian smearing of 0.2 eV. Each energy had a search for lower electronic states. rev-vdW-DF2's also tested for a magnet, and the other methods have spin only where it found one. In a bond or a structure the slab's atoms are marked (s) and the layer's (l), and z is from the slab's highest atom under the layer alone. Atoms count as bonded within 1.22 times the sum of their covalent radii plus 0.1 Å, and hollows of different stacking aren't told apart. Wavenumbers are with the slab held still, so by the reduced mass the stretch of a bond to one of its atoms is too low, by up to about half where that atom is much the lighter. The layer is held still too, so the stretch of a heavy atom's bond to one of its light atoms can be several times too low. The layer serves as the surface. Its atoms stay near their places in the lowest arrangement found in which all touch the slab, and none of the slab's moves by over about 1.8 Å. Each energy is taken against that layer alone. Whatever the equation names is added to the whole layer. Whether such a layer would form, or last at a process's temperature, isn't tested here.", "the_layer_alone_in_rev-vdW-DF2": {"copies_by_their_bonds": {"Si to 1 Ru and 1 Si": 10, "Si to 2 Ru and 1 Si": 4}, "contacts_of_bonding_length_between_copies": {"Si–Si": 22}}, "known_errors": ["Against 9 binding energies of H, O and small molecules on Ru, Rh and Ir, derived from measurements, the mean absolute error was 0.33 eV (29% of the mean size) in rev-vdW-DF2, 0.49 (43%) in r²SCAN+rVV10, 0.33 (29%) in optB88-vdW and 0.29 (25%) in RPBE. In rev-vdW-DF2, all of them were too strong. RPBE's error is mostly that of NH₃ and two alkanes, which it binds too weakly or not at all. In rev-vdW-DF2, 7 differences between them of over 0.2 eV (0.61 on average) were 25% off, and 100% had the right sign. So rev-vdW-DF2 missed our pass mark (0.2 eV and 25%, with differences under 50% off and 85% right in sign). Trends between faces are barely tested. No measured case had a halogen, a precursor or a large ligand, or was on Mo or a compound.", "That check is of clean faces. Among spectators only two values were checked, water's binding among O on Ru and CO's barrier to burning among O on Rh (with 0.44 of a layer, against the measured 0.5), and the mean absolute error was 0.18 eV (20% of the mean size) in rev-vdW-DF2, 0.33 (37%) in r²SCAN+rVV10, 0.18 (21%) in optB88-vdW and 0.27 (30%) in RPBE. These are too few for a pass.", "A lower arrangement may exist. A fragment that is no step's reactant has seldom had such a start.", "Of 161 random states and tops on covered faces, a search twice as long from another seed found one lower by over 0.1 eV for 29 (18%), by 1.12 eV at most, and only a higher one for 25. It found one for 1 of the 2 that had none.", "In 14 random cases with no spin in the narrower cells, VASP's r²SCAN+rVV10 gave the saddles' heights over their two ends within 0.008 eV of this program's on average (1.0% of their mean size), and 0.04 eV at worst."], "search": "The learned potential PET-MAD relaxed 112 starts, and then 96 changes to the lowest. Another learned potential relaxed the lowest again, with more starts. DFT relaxed 5 of the proposed structures.", "reaction": "6 CH4(g) → cyclo[CCHCHCHCHCH]* + 9.5 H2(g)", "its_energy_eV": {"covered": {"rev-vdW-DF2": 6.06, "r²SCAN+rVV10": 6.98, "optB88-vdW": 5.85, "RPBE": 7.18, "range": "1.33 eV, 20% of their mean size (1.13 eV without RPBE)", "signs": "agree"}, "clean": {"rev-vdW-DF2": 6.2, "r²SCAN+rVV10": 7.02, "optB88-vdW": 6.17, "RPBE": 8.15}}, "rise_from_the_clean_face_eV": {"rev-vdW-DF2": -0.15, "r²SCAN+rVV10": -0.04, "optB88-vdW": -0.32, "RPBE": -0.97, "range": "0.93 eV, 251% of their mean size (0.28 eV without RPBE)", "signs": "agree"}, "in_rev-vdW-DF2": {"bonded": "C to 1 Si", "bonded_on_the_clean_face": "C to 1 Si; C to 1 Ru (×2)", "bonds_to_the_slab_Å": {"C1–Si(l)": [1.88]}, "own_bonds_Å": {"C1–C2": 1.41, "C2–C4": 1.39, "C4–C6": 1.4, "C6–C8": 1.4, "C1–C10": 1.41, "C8–C10": 1.39}, "bader_charge_e": -0.68, "bader_charges_e": {"C1": -0.69, "C2": -0.02, "C4": -0.01, "C6": -0.02, "C8": -0.01, "C10": -0.02}, "work_function_eV": {"the_layer_alone": 4.31, "with_it": 4.07}, "structure_Å": "C1 0.00 0.00 4.89; C2 -0.78 0.98 5.53; H3 -1.43 1.63 4.95; C4 -0.72 1.14 6.92; H5 -1.33 1.90 7.40; C6 0.12 0.32 7.68; H7 0.16 0.45 8.76; C8 0.90 -0.65 7.06; H9 1.56 -1.29 7.65; C10 0.84 -0.81 5.67; H11 1.47 -1.57 5.19; Si(l) -0.03 -0.25 3.02"}, "doubts": ["Some of these results are doubtful; see the notes after them."], "notes_on_the_results": {"doubts": ["cyclo[CCHCHCHCHCH]* moves an atom of the slab or the layer by 0.92 Å, so it doesn't simply lie on the face as that was cut."]}, "run_times": ["a search for a fragment's layers with the learned potential PET-MAD (84 atoms): 1,604 s on 16 vCPUs (AMD EPYC).", "anneals by molecular dynamics, and relaxations with a learned potential, and not DFT (78 atoms): 102 s on one shared H100.", "relaxations with a learned potential, and not DFT, 2 runs (78 to 89 atoms): 2 to 27 s each on one shared H100.", "rev-vdW-DF2 relaxation of a slab in our DFT code, 10 runs (78 to 89 atoms): 53 to 496 s each on 16 vCPUs (AMD EPYC, Intel Xeon).", "rev-vdW-DF2 single point on a slab in our DFT code, with a search for lower electronic states, 4 runs (78 to 89 atoms): 35 to 256 s each on 16 vCPUs (AMD EPYC, Intel Xeon).", "a search for a fragment's poses with the learned potential PET-MAD (89 atoms): 799 s on 16 vCPUs (AMD EPYC).", "r²SCAN+rVV10 single point on a slab in our DFT code, with a search for lower electronic states, 2 runs (78 to 89 atoms): 134 to 266 s each on 16 vCPUs (Intel Xeon).", "optB88-vdW single point on a slab in our DFT code, with a search for lower electronic states, 2 runs (78 to 89 atoms): 30 to 36 s each on 16 vCPUs (AMD EPYC).", "RPBE single point on a slab in our DFT code, with a search for lower electronic states, 2 runs (78 to 89 atoms): 29 to 93 s each on 16 vCPUs (AMD EPYC, Intel Xeon).", "rev-vdW-DF2 force constants of an adsorbate by finite differences in our DFT code, 2 runs (89 atoms): 549 to 732 s each on 16 vCPUs (Intel Xeon)."]}